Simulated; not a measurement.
{"formula": "NiAu4Zn2", "space_group": "I4/mmm", "property": "Mössbauer parameters", "of": {"nucleus": "197Au"}, "method": {"name": "r²SCAN", "program": "dft", "known_error": "Those of linear gold(I) were 11 to 38% too small, and those of square-planar gold(III) up to 1.9 mm/s off, most of all where the measured one is near zero."}, "notes": ["Spin–orbit coupling is left out, which can move the gradients at and beside Au. In our tests it moved some heavy elements' by next to nothing, and Bi's in Bi₂Se₃ by over half.", "Where the asymmetry is near 1, the signs and Vzz's axis say little."], "values": {"sites": {"Au": {"isomer_shift_mm_per_s": null, "quadrupole_splitting_mm_per_s": -2.55, "Vzz_1e21_V_per_m2": -21.2, "asymmetry": 0.92, "Vzz_axis": "at 14° to its shortest bond (to Ni)"}}}, "structure": {"cell": {"a": 5.533, "c": 7.512}, "sites": [["Ni", "2a", 0, 0, 0], ["Au", "8f", 0.25, 0.25, 0.25], ["Zn", "4c", 0, 0.5, 0]], "relaxed_in": "r²SCAN", "starting_structure": "a calculated one from the Alexandria database"}, "ground_state": {"method": "r²SCAN", "program": "dft", "energy_above_hull_meV_per_atom": 23, "magnetic_order": "none"}, "notes_on_the_results": {"notes": ["The parameters are for atoms at rest. Velocities are for the γ ray of 77.3 keV. The splitting has the sign of eQVzz, for the ground level's tabulated quadrupole moment Q of +547 mb (Stone, IAEA, INDC(NDS)-0833, 2021).", "At Au the isomer shift comes out as +1.94 mm/s.", "By Löwdin's projections in the DFT code, Au's d orbitals hold 9.75 electrons, and dxy + dx²−y² − (dxz + dyz)/2 − dz² is +0.02, with z along the axis of Vzz. These counts move charge from anions to cations, so they compare only between sites with like neighbours, and to about 0.03 electron. A positive imbalance makes Vzz more positive, but uneven p orbitals, which aren't counted, often outweigh it.", "The isomer shift is against a source in Pt, from the density at the nucleus by a straight line that is fitted to the measured shifts of 12 sites. It misses those by nearly a fifth of their range, so the shift isn't given as a value."]}, "run_times": {"this_property": ["r²SCAN single point with electric field gradients (7 atoms, 15×15×15 k-mesh): 84 s on 4 vCPUs (Intel Xeon).", "r²SCAN single point with electric field gradients on a coarser k-mesh as a check (7 atoms, 1,536 k-points): 41 s on 4 vCPUs (Intel Xeon).", "r²SCAN single point (7 atoms, 9×9×9 k-mesh): 26 s on 4 vCPUs (AMD EPYC).", "Together these used 10 vCPU-minutes."]}}